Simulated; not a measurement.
{"formula": "InGa2Te3", "space_group": "C2/m", "property": "point defect", "of": {"defect": "Sb on Te's site", "site": ["Te", "4i", 0.1604, 0, 0.6903]}, "method": {"name": "HSE06 supercell at one k-point, with the atoms held where r²SCAN+rVV10 left them after a search in PBEsol, and corrected for its size", "program": "VASP 6.6.1, with our DFT code for the band gap and the permittivities, and pydefect 0.10.1 for the correction"}, "notes": ["Only the nearest neighbours are listed, so longer bonds may be left out.", "The remaining notes are on the crystal's structure and ground state.", "The gap in r²SCAN+rVV10 is typically 20 to 30% too narrow, by our tests."], "caution": "Some of these results are doubtful; see the notes after them.", "structure": {"cell": {"a": 17.896, "b": 4.152, "c": 10.808, "beta": 105.94}, "sites": [["In", "4i", 0.1398, 0, 0.4216], ["Ga", "4i", 0.243, 0, 0.2928], ["Ga", "4i", 0.4387, 0, 0.9159], ["Te", "4i", 0.1509, 0, 0.0534], ["Te", "4i", 0.1604, 0, 0.6903], ["Te", "4i", 0.4665, 0, 0.6842]], "relaxed_in": "r²SCAN+rVV10", "starting_structure": "a calculated one, made by putting other elements into a structure from the Materials Project or the Crystallography Open Database and relaxing it with the learned potential PET-OMat"}, "values": {"host_band_gap_eV": 1.61, "stable_charges": [0, -1], "transition_levels": [{"charges": "0/-1", "above_valence_band_eV": null, "below_conduction_band_eV": null}]}, "ground_state": {"method": "r²SCAN+rVV10", "program": "our DFT code", "energy_above_hull_meV_per_atom": 18, "magnetic_order": "none"}, "notes_on_the_results": {"notes": ["Charges from +1 to −1 were calculated, in a supercell of 48 atoms whose images lie 10.9 Å apart. There, at one mean-value k-point, away from Γ, VASP relaxed eleven defect structures with PBEsol, and then, with r²SCAN+rVV10, the best at each charge that the defect held. A relaxation stops, often at its first step in the second functional, once it is predicted to gain under 4 meV more in the first or 8 meV in the second, and that gain is counted. One that runs out of steps may have up to 50 meV left. The size correction (after Kumagai and Oba) uses a static permittivity of 8.2 to 12.7 by axis. Of three sites it is on the one that is lowest at a charge of −1, by 0.19 and 0.23 eV in PBEsol. Its other charges were started only there, and on another site its levels may differ.", "VASP then ran HSE06 on three of the defect's structures and on the perfect cell, with the atoms held. Those are the states that were stable in r²SCAN or might become so, and the hybrid hasn't tested any other charge. The valence-band top is the perfect cell's highest level, moved by r²SCAN's step from its k-point to the true top, and the gap of 1.6 eV is HSE06's by our DFT code. These values leave out spin–orbit coupling, which narrows the ground state's gap by 0.06 eV.", "A carrier is widely spread in the hybrid. In so small a cell its exchange with itself and the size correction then make its level too deep, so that isn't settled. In our tests such acceptors came out 0.15 to 0.35 eV deeper than measured.", "As the Fermi level rises through the gap, the defect's charge goes from 0 to −1. (0/−1) isn't settled, and came out 0.30 eV above the valence-band top and 1.32 eV below the conduction-band bottom. No positive state was found to be stable in the gap (though +1 misses by under 0.01 eV).", "Counting from the valence-band top, the study from r²SCAN+rVV10's energies, in the same gap, has (0/−1) at 0.15 eV.", "At a charge of −1, it has 2 Ga at 2.64 Å and 1 In at 2.80 Å, where Te had 2 Ga at 2.68 Å and 1 In at 2.83 Å. At a charge of 0, with one unpaired electron, it has 2 Ga at 2.64 Å and 1 In at 2.79 Å, where Te had 2 Ga at 2.68 Å and 1 In at 2.83 Å.", "At a charge of 0 a carrier has a wide orbital, which in so small a cell gains up to 0.08 eV too much by exchange with itself, so it may be bound that much less."], "on_the_method": {"known_error": "Only two deep acceptors' levels were checked, which were 0.06 and 0.13 eV deeper than measured."}}, "run_times": {"this_property": ["Our DFT code, r²SCAN single point, 2 runs (12 atoms): 10 s (24 k-points) and 35 s (120 k-points) on 4 vCPUs (Intel Xeon).", "Our DFT code, r²SCAN single point with band energies, 4 runs (12 atoms, 24 k-points): from 15 s (bands at 12 k-points) to 30 s (bands at 41 k-points) on 4 vCPUs (Intel Xeon), summing to 86 s.", "Our DFT code, HSE06 single point with band energies (12 atoms, 60 k-points, bands at 6 k-points): 4.6 min on 32 vCPUs (Intel Xeon).", "Our DFT code, r²SCAN single point with band energies (12 atoms, 60 k-points, bands at 4 k-points): 15 s on 4 vCPUs (Intel Xeon 6975P-C).", "Our DFT code, r²SCAN DFPT Γ-point phonons, permittivity and Born charges with their ground state (12 atoms, 60 k-points, further k-points of its own for the field's response): 2.4 min on 16 vCPUs (AMD EPYC).", "pydefect, finite-size charge corrections, 12 runs: 2 s each on 4 vCPUs, summing to 24 s.", "Its runs, timed or not, include those on the perfect crystal, and the semilocal search for the defect's structures."]}}